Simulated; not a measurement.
{"formula": "YScCr2B8", "space_group": "Pmc2_1", "property": "plasma frequency and Fermi velocity", "method": {"name": "r²SCAN", "program": "The DFT code and BoltzTraP2 26.3.1", "known_error": "In our tests on 28 metals, its plasma frequencies missed the measured ones by 13% in the median and were mostly too high, most of all in the magnets Fe and FeSn, at 1.7 and 2.6 times the measured."}, "notes": ["BoltzTraP2 interpolated the bands from 420 irreducible k-points. The sums over the Fermi surface are at 300 K, without spin–orbit coupling. The plasma frequency is Drude's, unscreened. All electrons are taken to have one mean free path λ, which isn't calculated. Correlations that make electrons heavier are left out.", "These are the figures of the magnetic order that is given, and can change much with that order.", "The remaining notes are on the crystal's structure and ground state.", "r²SCAN puts the magnetic metals Cr, Fe and Co too low in energy beside many of their compounds, so one that has been made can seem unstable, most of all where that element is among its competing phases.", "r²SCAN can give a metal moments that are too large, or that the real one lacks, and can choose the wrong order."], "caution": "Some of these results are doubtful; see the notes after them.", "values": {"plasma_frequency_eV": 0.76, "rms_fermi_velocity_1e5_m_per_s": 2.34, "resistivity_times_mean_free_path_1e-16_ohm_m2": 208, "lowest_plasma_frequency_eV": 0.64, "highest_plasma_frequency_eV": 0.81, "resistivity_times_mean_free_path_along_best_axis_1e-16_ohm_m2": 178, "resistivity_times_mean_free_path_along_worst_axis_1e-16_ohm_m2": 284, "spin_polarisation_of_current_percent": 5}, "structure": {"cell": {"a": 3.388, "b": 5.876, "c": 11.355}, "sites": [["Y", "2a", 0, 0.1244, 0], ["Sc", "2a", 0, 0.3744, 0.302], ["Cr", "2a", 0, 0.1241, 0.7347], ["Cr", "2a", 0, 0.379, 0.5686], ["B", "2b", 0.5, 0.0382, 0.3356], ["B", "2b", 0.5, 0.1143, 0.1847], ["B", "2b", 0.5, 0.1398, 0.6052], ["B", "2b", 0.5, 0.2292, 0.4577], ["B", "2b", 0.5, 0.2771, 0.8431], ["B", "2b", 0.5, 0.3683, 0.7001], ["B", "2b", 0.5, 0.3851, 0.1208], ["B", "2b", 0.5, 0.4671, 0.965]], "relaxed_in": "r²SCAN", "starting_structure": "a calculated one from the Open Quantum Materials Database"}, "ground_state": {"method": "r²SCAN", "program": "dft", "energy_above_hull_meV_per_atom": 10, "magnetic_order": "ferrimagnetic"}, "notes_on_the_results": {"notes": ["The plasma frequency is 0.81 eV along a, 0.81 along c and 0.64 along b, with a root mean square of 0.76.", "The resistivity times λ is 178 × 10⁻¹⁶ Ω m² along c, 189 along a and 284 along b, with a harmonic mean of 208.", "The mean plasma frequency is 0.52 eV for the spin of the positive moments and 0.55 eV for the spin of the negative moments, which add in squares. In these sums the two spins have 0.02 and 0.02 states per eV and atom, with root-mean-square velocities of 2.29 and 2.39 × 10⁵ m/s. With one relaxation time, the current's spin polarisation is 5%, in favour of the spin of the negative moments.", "In this method it has few carriers, whose number rests on a slight overlap of the bands, so these figures are only rough.", "The remaining notes are on the crystal's structure and ground state.", "Its opposed Cr moments are equal, as in an antiferromagnet, and it counts as ferrimagnetic only because no symmetry relates their sites."]}, "run_times": {"this_property": ["r²SCAN single point with band energies, 5 runs (24 atoms, 360 k-points, spin-polarised): from 53 s (bands at 70 k-points) to 90 s (bands at 420 k-points) on 16 vCPUs (AMD EPYC), summing to 5.8 min.", "BoltzTraP2, band interpolation and Boltzmann transport, 3 runs (24 atoms): from 3 s (9 bands, 70 irreducible k-points) to 5 s (8 bands, 420 irreducible k-points) on 4 vCPUs (AMD EPYC), summing to 11 s.", "Together these used 93 vCPU-minutes."]}}